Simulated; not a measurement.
{"material": "amorphous SiO₂/largely crystalline HfO₂ with an oxide layer of Tm", "family": "dipole layers between amorphous silica and largely crystalline hafnia", "design": {"dopant": "Tm", "codopant": null, "share": 50}, "added_cations_1e14_per_cm2": {"Tm": 7.26}, "method": "Learned potentials made this structure. NEP89 quenched the two films, and PET-MAD relaxed them, and then, with every mass set to 25 u, melted the middle of the stack at 5000 K, held it at 3200 K for 4.5 ps, cooled it to 1400 K in 9 ps and then to 100 K, and relaxed it. r²SCAN in our DFT code at 500 eV (PAW, Γ point, dipole correction) then relaxed it for up to 12 steps, towards 0.12 eV/Å. Atoms tagged 0 stayed where the potentials put them, and those tagged 2 moved as one body. The undoped stacks' and crystalline oxides' values were calculated beforehand in our DFT code, with the same PAW files. A threshold shift is the vacuum step of a blank, which is the same stack with a layer of HfO₂, less this stack's. The learned potential is poor for open 4f shells, so it melted Lu in place of Tm, and only the DFT relaxation tells the two apart. There Tm is trivalent, with its 4f electrons held in the core, so their levels are left out of the gap.", "check_against_measurements": "This method missed its check: for six elements, differences between mean shifts were 0.32 V off, where 0.25 was allowed and predicting no change gives 0.44. That supports a large change's direction, and not its size. The other quantities are unchecked. No measured shift was compared for Tm.", "limits": "There is no silicon channel, gate metal or fixed charge, and the layer was put at the interface by hand. The potentials have no explicit long-range electrostatics. PET-MAD's energies favour large dipoles more than r²SCAN's do, so it probably exaggerates differences between layers. The slab's free faces can set its gap. The melt's height is fixed by an assumed volume for each oxide, which the added thickness mostly repeats.", "note": "This is one small glass. Its step scatters from glass to glass by 0.6 to 1.2 V, depending on the layer, so only the mean of many is a prediction. A state's shares are as our DFT code divides it among the atoms, and another division would give other shares.", "caution": "Some of these results are doubtful; see the notes after them.", "zero_of_the_shifts": "The blank only adds HfO₂ to HfO₂, which should shift nothing, yet its vacuum step lies 0.26 ± 0.05 V from that of the stack with no layer, for an unknown cause. So the zero of these shifts is unsure by about that much, and those from the blank were mostly more negative than the measured ones.", "threshold_shift_of_all_cells_V": {"mean": -0.266, "standard_error": 0.083, "cells": 126, "mean_from_the_stack_with_no_layer": -0.01}, "r2SCAN": {"vacuum_step_hafnia_less_silica_eV": -1.014, "slab_gap_eV": 4.155, "highest_filled_state_shares": {"Si": 0.0, "O": 0.95, "Hf": 0.04, "Tm": 0.0}, "lowest_empty_state_shares": {"Si": 0.0, "O": 0.39, "Hf": 0.61, "Tm": 0.0}, "threshold_shift_V": -1.008, "largest_force_left_eV_per_angstrom": 0.079, "dopants": {"Tm": {"effective_coordination_number": 5.08, "oxygen_bond_angstrom": 2.199, "share_of_its_oxygens_on_Si": 0.33, "share_of_its_oxygens_on_Hf": 0.67}}, "Si_O_Si_bridges": 42, "oxygens_on_one_Si": 12, "O_O_bonds": 0}, "structure_from_the_learned_potentials": {"cell_angstrom": [10.5, 10.5, 29.0], "elements": "Si O Si O Si O Si Si O O O Si O Si O O O Si O O O O Si O Si O O O O Si O O O O O O Si Si Si Si Si O O O O O Si O O O O O O O O O Si O O O Si Si O O O Si O Si O O Si Si O O Hf Hf O O Hf O Hf O O O O Hf Hf O Hf O Hf O O Hf O O O O O Hf O Hf O O O O Hf O O O O Hf O O Hf O O Hf Hf O O Hf O Hf Hf O Hf O O O Hf O O O Hf O O O O O O Hf Hf O O O Tm Tm O Tm O O O O Tm O Tm Tm Tm O O Tm O O", "tags": "01010000111111011111110110011001001011101000011110000010000101001101001012122112212112211222111221112121111122121111221112221212122122122212122211111111111111111111", "positions_angstrom": [[3.743, 9.258, 7.203], [5.773, 2.956, 10.873], [0.996, 9.025, 6.361], [3.624, 1.531, 10.966], [5.669, 6.847, 7.369], [3.729, 0.395, 7.416], [1.188, 6.043, 6.042], [9.689, 3.949, 5.811], [7.481, 9.927, 12.536], [1.514, 7.332, 12.901], [0.031, 2.794, 14.265], [8.699, 1.216, 9.257], [1.066, 7.728, 10.296], [1.6, 3.844, 10.614], [6.398, 7.084, 8.794], [7.621, 6.239, 13.585], [4.412, 6.814, 14.917], [4.801, 10.334, 17.437], [0.436, 4.64, 9.797], [8.856, 10.418, 10.197], [4.456, 1.368, 17.116], [1.177, 2.263, 10.367], [3.985, 4.706, 6.163], [9.562, 1.029, 12.388], [2.031, 1.076, 11.023], [5.349, 4.508, 5.238], [6.988, 3.467, 7.071], [8.48, 2.536, 10.189], [1.641, 1.076, 12.68], [10.188, 5.199, 8.476], [9.614, 4.097, 7.438], [9.936, 8.903, 12.03], [8.946, 6.193, 8.761], [3.477, 3.138, 6.402], [1.608, 4.207, 12.159], [4.702, 2.614, 8.484], [7.295, 3.55, 10.632], [8.25, 5.922, 12.205], [4.347, 2.782, 10.075], [4.295, 1.884, 7.099], [0.138, 1.342, 13.52], [2.595, 9.152, 6.054], [4.532, 5.652, 7.414], [8.241, 4.316, 5.105], [0.747, 9.041, 7.972], [3.176, 3.932, 10.096], [0.374, 7.61, 11.8], [7.681, 6.813, 10.98], [9.909, 6.244, 12.171], [8.18, 1.117, 6.067], [0.695, 7.567, 5.695], [9.844, 1.242, 8.076], [0.072, 10.287, 5.873], [0.232, 5.026, 5.224], [1.803, 10.186, 10.257], [2.716, 5.594, 5.638], [6.854, 4.629, 5.92], [5.634, 1.477, 6.287], [7.288, 1.22, 8.478], [4.119, 9.691, 13.849], [9.772, 1.103, 6.425], [8.871, 10.142, 11.817], [5.046, 8.304, 6.866], [3.22, 8.6, 8.596], [7.006, 4.686, 9.522], [7.518, 6.211, 9.499], [6.85, 6.189, 6.43], [1.712, 8.856, 9.284], [0.929, 5.877, 7.653], [10.278, 2.436, 5.627], [0.854, 10.154, 15.873], [7.044, 1.832, 6.982], [5.644, 4.515, 15.816], [3.087, 3.075, 21.882], [3.7, 3.149, 19.65], [1.838, 6.567, 23.468], [5.941, 4.821, 23.892], [1.602, 9.068, 19.664], [5.91, 2.662, 16.289], [0.692, 4.818, 23.895], [1.839, 3.069, 23.468], [8.921, 3.285, 18.203], [8.336, 3.068, 21.883], [7.017, 7.964, 19.65], [3.378, 9.654, 17.714], [9.75, 8.317, 22.364], [7.088, 3.069, 23.469], [0.733, 3.112, 17.159], [3.356, 9.97, 19.738], [0.694, 8.318, 23.889], [4.501, 8.321, 22.364], [5.615, 10.071, 22.079], [4.545, 4.946, 20.262], [5.459, 6.617, 19.288], [7.113, 5.408, 19.542], [0.694, 1.319, 23.891], [8.335, 6.572, 21.882], [10.057, 1.239, 20.198], [1.086, 8.561, 15.754], [7.315, 8.548, 17.336], [3.134, 4.822, 23.84], [8.838, 6.601, 19.635], [0.364, 6.566, 22.079], [5.986, 7.031, 17.393], [7.149, 1.497, 20.226], [5.532, 10.046, 18.872], [10.391, 10.038, 19.25], [4.229, 8.155, 20.246], [0.366, 3.069, 22.078], [3.085, 10.068, 21.881], [1.984, 4.456, 19.91], [9.751, 4.817, 22.365], [2.163, 1.736, 19.019], [9.555, 4.762, 20.279], [2.44, 2.112, 16.946], [3.493, 6.403, 18.258], [8.385, 1.323, 23.84], [1.837, 10.068, 23.466], [7.177, 10.118, 20.086], [4.274, 1.286, 20.322], [8.378, 9.989, 18.491], [9.751, 1.32, 22.365], [5.943, 1.319, 23.894], [7.087, 6.57, 23.467], [7.521, 3.365, 19.595], [3.136, 8.319, 23.839], [2.246, 6.415, 19.751], [3.135, 1.321, 23.834], [5.989, 3.102, 18.391], [8.382, 4.82, 23.837], [4.501, 4.82, 22.365], [9.595, 8.409, 20.281], [8.386, 8.32, 23.84], [8.335, 10.071, 21.883], [9.486, 3.28, 16.185], [5.615, 3.07, 22.08], [3.086, 6.57, 21.882], [5.944, 8.322, 23.891], [3.15, 3.055, 15.266], [0.362, 10.068, 22.079], [7.49, 8.336, 15.396], [4.503, 1.319, 22.363], [7.089, 10.07, 23.47], [5.614, 6.571, 22.077], [7.981, 4.33, 11.888], [1.782, 5.946, 15.368], [2.834, 8.034, 14.421], [0.668, 5.062, 13.771], [0.336, 0.067, 17.34], [3.604, 5.201, 16.24], [5.561, 1.487, 14.57], [5.901, 9.866, 16.402], [9.664, 5.133, 15.57], [8.805, 7.195, 17.664], [0.348, 3.144, 19.381], [2.217, 0.529, 15.563], [3.568, 1.301, 13.997], [6.245, 9.941, 14.232], [0.183, 6.742, 16.664], [10.399, 0.199, 14.664], [0.534, 6.5, 18.746], [6.434, 6.412, 15.229], [7.795, 2.351, 15.91], [3.446, 3.682, 17.759]]}, "structure_after_r2SCAN": {"cell_angstrom": [10.5, 10.5, 29.0], "elements": "Si O Si O Si O Si Si O O O Si O Si O O O Si O O O O Si O Si O O O O Si O O O O O O Si Si Si Si Si O O O O O Si O O O O O O O O O Si O O O Si Si O O O Si O Si O O Si Si O O Hf Hf O O Hf O Hf O O O O Hf Hf O Hf O Hf O O Hf O O O O O Hf O Hf O O O O Hf O O O O Hf O O Hf O O Hf Hf O O Hf O Hf Hf O Hf O O O Hf O O O Hf O O O O O O Hf Hf O O O Tm Tm O Tm O O O O Tm O Tm Tm Tm O O Tm O O", "tags": "01010000111111011111110110011001001011101000011110000010000101001101001012122112212112211222111221112121111122121111221112221212122122122212122211111111111111111111", "positions_angstrom": [[3.743, 9.258, 7.203], [5.81, 2.97, 10.88], [0.996, 9.025, 6.361], [3.705, 1.528, 10.938], [5.669, 6.847, 7.369], [3.729, 0.395, 7.416], [1.188, 6.043, 6.042], [9.689, 3.949, 5.811], [7.646, 9.872, 12.438], [1.64, 7.293, 12.84], [0.262, 2.813, 14.206], [8.711, 1.21, 9.251], [1.17, 7.683, 10.232], [1.649, 3.823, 10.559], [6.398, 7.084, 8.794], [8.086, 6.2, 13.618], [4.815, 6.913, 14.791], [5.211, 10.431, 17.349], [0.462, 4.6, 9.761], [8.974, 10.42, 10.167], [4.867, 1.462, 17.017], [1.267, 2.237, 10.288], [3.985, 4.706, 6.163], [9.721, 1.002, 12.396], [2.112, 1.07, 10.989], [5.349, 4.508, 5.238], [6.988, 3.467, 7.071], [8.502, 2.524, 10.183], [1.79, 1.077, 12.631], [10.188, 5.199, 8.476], [9.614, 4.097, 7.438], [10.11, 8.894, 11.98], [8.946, 6.193, 8.761], [3.477, 3.138, 6.402], [1.681, 4.157, 12.102], [4.702, 2.614, 8.484], [7.333, 3.554, 10.623], [8.439, 5.891, 12.144], [4.392, 2.799, 10.069], [4.295, 1.884, 7.099], [0.33, 1.35, 13.496], [2.595, 9.152, 6.054], [4.532, 5.652, 7.414], [8.241, 4.316, 5.105], [0.747, 9.041, 7.972], [3.232, 3.95, 10.068], [0.506, 7.581, 11.731], [7.707, 6.784, 11.002], [10.08, 6.201, 11.969], [8.18, 1.117, 6.067], [0.695, 7.567, 5.695], [9.844, 1.242, 8.076], [0.072, 10.287, 5.873], [0.232, 5.026, 5.224], [1.856, 10.174, 10.245], [2.716, 5.594, 5.638], [6.854, 4.629, 5.92], [5.634, 1.477, 6.287], [7.288, 1.22, 8.478], [4.357, 9.78, 13.734], [9.772, 1.103, 6.425], [9.048, 10.13, 11.778], [5.046, 8.304, 6.866], [3.22, 8.6, 8.596], [7.019, 4.683, 9.513], [7.52, 6.212, 9.508], [6.85, 6.189, 6.43], [1.734, 8.862, 9.265], [0.929, 5.877, 7.653], [10.278, 2.436, 5.627], [1.257, 10.241, 15.8], [7.044, 1.832, 6.982], [6.038, 4.578, 15.696], [3.57, 3.188, 21.788], [4.169, 3.26, 19.536], [2.322, 6.679, 23.375], [6.425, 4.934, 23.798], [2.06, 9.182, 19.594], [6.309, 2.721, 16.16], [1.175, 4.93, 23.801], [2.322, 3.182, 23.375], [9.345, 3.35, 18.142], [8.82, 3.181, 21.789], [7.461, 8.082, 19.574], [3.789, 9.757, 17.619], [10.234, 8.43, 22.27], [7.572, 3.182, 23.375], [1.131, 3.156, 17.067], [3.805, 10.094, 19.656], [1.177, 8.43, 23.795], [4.984, 8.434, 22.27], [6.099, 10.183, 21.985], [5.029, 5.043, 20.168], [5.92, 6.728, 19.207], [7.571, 5.514, 19.444], [1.177, 1.432, 23.798], [8.819, 6.685, 21.788], [10.522, 1.342, 20.117], [1.532, 8.658, 15.645], [7.768, 8.676, 17.252], [3.618, 4.935, 23.747], [9.29, 6.703, 19.559], [0.848, 6.678, 21.985], [6.45, 7.145, 17.32], [7.565, 1.615, 20.175], [5.968, 10.166, 18.775], [10.839, 10.128, 19.192], [4.696, 8.269, 20.151], [0.85, 3.182, 21.984], [3.568, 10.181, 21.787], [2.462, 4.562, 19.805], [10.234, 4.93, 22.272], [2.62, 1.844, 18.929], [10.037, 4.883, 20.186], [2.854, 2.191, 16.864], [3.953, 6.483, 18.158], [8.869, 1.435, 23.746], [2.321, 10.18, 23.372], [7.608, 10.24, 20.011], [4.74, 1.402, 20.23], [8.824, 10.108, 18.427], [10.235, 1.432, 22.271], [6.426, 1.432, 23.8], [7.57, 6.683, 23.374], [7.93, 3.462, 19.498], [3.619, 8.432, 23.745], [2.724, 6.516, 19.657], [3.618, 1.434, 23.74], [6.427, 3.193, 18.272], [8.866, 4.933, 23.743], [4.984, 4.933, 22.271], [10.06, 8.501, 20.196], [8.87, 8.433, 23.747], [8.818, 10.184, 21.789], [9.865, 3.342, 16.138], [6.098, 3.182, 21.986], [3.569, 6.682, 21.788], [6.427, 8.435, 23.798], [3.512, 3.158, 15.15], [0.846, 10.181, 21.985], [7.91, 8.429, 15.318], [4.986, 1.432, 22.269], [7.572, 10.182, 23.376], [6.098, 6.684, 21.984], [8.053, 4.325, 11.857], [2.17, 6.047, 15.224], [3.16, 8.036, 14.25], [0.9, 5.167, 13.718], [0.788, 0.119, 17.286], [3.985, 5.242, 16.09], [5.872, 1.537, 14.456], [6.303, 9.946, 16.32], [10.066, 5.208, 15.566], [9.252, 7.319, 17.59], [0.801, 3.247, 19.307], [2.558, 0.664, 15.438], [3.866, 1.423, 13.828], [6.475, 9.961, 14.157], [0.616, 6.862, 16.599], [10.687, 0.222, 14.662], [1.005, 6.6, 18.655], [6.831, 6.502, 15.21], [8.185, 2.396, 15.828], [3.867, 3.769, 17.64]]}, "notes_on_the_results": {"known_limit": "Where our DFT code holds a lanthanide's 4f shell in the core, it uses pslibrary's PAW files with an added f projector. That projector was set by agreement with VASP, so a repeat in VASP isn't wholly independent. "}, "run_times": ["melt and quench of 2 cells with the learned potential PET-MAD, 64 runs (164 atoms): 2,026 to 4,630 s each on 4 vCPUs (AMD EPYC, Intel Xeon).", "r²SCAN relaxation in our DFT code, 127 runs (164 atoms): 117 to 1,345 s each on 16 vCPUs (AMD EPYC, Intel Xeon).", "HSE06 single point in our DFT code, 4 runs (164 atoms): 503 to 930 s each on 16 vCPUs (AMD EPYC, Intel Xeon)."]}